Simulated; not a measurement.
{"formula": "VTe3", "space_group": "Cmcm", "property": "relaxed structure and formation energy", "method": {"name": "r²SCAN+rVV10", "program": "dft", "known_error": "On layered crystals in our tests, it missed measured formation enthalpies by 0.08 eV per atom and volumes by 1.9% on average. Its competing phases and elements may have used one too. Put on one zero, their energies agreed within 0.13 meV per atom in nine of ten, but about one magnetic run in fifty ended in another state."}, "notes": ["A learned potential took the relaxation's first steps, and DFT finished it. No distortion of lower symmetry was looked for, except any that an order of spins or orbitals brings, so the crystal may be unstable against one.", "The values with spin–orbit coupling rest on a further run, with no atom moved and the spins started along c. All the others leave it out.", "The hull is built from a list of measured and predicted phases of these elements, in the same method. Most of those were relaxed by a learned potential and then loosely by DFT, which in a few left the potential's cell as it was.", "In our tests the cohesive energies of 22 transition metals missed by 0.4 eV per atom on average, and a compound carries its elements' errors in proportion.", "The states at the Fermi level are averaged over about 0.1 eV.", "A label such as Te1 counts that element's sites, in the structure's order.", "The formation energy is relative to bcc V and trigonal Te.", "r²SCAN+rVV10 can give a metal moments that are too large, or that the real one lacks, and can choose the wrong order."], "caution": "Some of these results are doubtful; see the notes after them.", "structure": {"cell": {"a": 3.548, "b": 13.513, "c": 8.417}, "sites": [["V", "4c", 0, 0.2377, 0.25], ["Te", "4c", 0, 0.5885, 0.25], ["Te", "8f", 0, 0.1486, 0.5643]], "relaxed_in": "r²SCAN+rVV10", "before_relaxation": {"source": "a calculated one from the Alexandria database", "space_group": "Cmcm", "cell": {"a": 3.559, "b": 13.533, "c": 8.49}, "sites": [["V", "4c", 0, 0.2373, 0.25], ["Te", "4c", 0, 0.5866, 0.25], ["Te", "8f", 0, 0.1515, 0.5651]]}}, "values": {"formation_energy_eV_per_atom": -0.248, "energy_above_hull_meV_per_atom": 162, "cohesive_energy_eV_per_atom": 3.36, "band_gap_eV": 0.0, "states_at_fermi_level_per_eV_per_atom": 0.38, "unenhanced_sommerfeld_coefficient_mJ_per_K2_per_mol_of_atoms": 0.9, "density_g_per_cm3": 7.14, "volume_Å3_per_atom": 25.22, "magnetic_order": "antiferromagnetic", "kind_of_order_is_decided_in_this_method": true, "net_moment_μB_per_formula_unit": 0.0, "formation_energy_with_spin_orbit_eV_per_atom": -0.247, "band_gap_with_spin_orbit_eV": 0.0, "states_at_fermi_level_with_spin_orbit_per_eV_per_atom": 0.4, "dimensions_of_bonding": 2, "is_polar": false, "nearest_neighbours_Å": {"V–Te": 2.69}, "neighbours": {"V": "8 Te (2 at 2.69, 4 at 2.82 and 2 at 2.91 Å)", "Te1": "2 V at 2.69 Å (83° apart) and 4 Te at 3.29 Å", "Te2": "3 V (2 at 2.82 and 1 at 2.91 Å) and 3 Te (1 at 3.13 and 2 at 3.29 Å)"}, "shortest_distances_of_other_pairs_Å": {"V–V": 3.55}, "lowest_mixture_of_other_formulas": [{"formula": "VTe2", "space_group": "Pa-3", "share_of_atoms": 0.75, "formation_energy_eV_per_atom": -0.547, "structure_is_by_analogy": true}, {"formula": "Te", "share_of_atoms": 0.25}], "energy_above_that_mixture_meV_per_atom": 162}, "notes_on_the_results": {"notes": ["Through its 8 Te, V shares faces with 2 V, and edges with 4 V.", "The strongest bonds, judged by their lengths, form layers, and the shortest contact between those is Te–Te at 3.98 Å.", "Another structure of this formula, one built by analogy with a form of CrTe₃, in space group P2_1/c, lies 105 meV per atom below the crystal. That structure has a formation energy of −0.353 eV per atom and 28.6 Å³ per atom, and is listed with 32 atoms in its primitive cell. On its own mesh of k-points, that structure's gap is 0.5 eV in r²SCAN+rVV10 (a full calculation may find another magnetic order, and a gap that differs by about 1 eV).", "In its magnetic order, a distortion shifts atoms by up to 0.02 Å, which is averaged out in the structure that is given."]}, "run_times": {"relaxation_and_ground_state": ["The learned potential PET-OMat, first guess at the structure, which DFT may not use (8 atoms): 8 s on 4 vCPUs (Intel Xeon).", "r²SCAN+rVV10 single point, 7 runs: from 11 s (8 atoms, 60 k-points, spin-polarised) to 70 s (8 atoms, 384 k-points, spin-polarised, light settings) on 4 vCPUs, summing to 3.5 min.", "r²SCAN+rVV10 single point, 6 runs (spin-polarised, light settings): from 6 s (8 atoms, 288 k-points) to 36 s (32 atoms, 96 k-points) on 16 vCPUs, summing to 1.8 min.", "r²SCAN+rVV10 single point, 2 runs (spin-polarised, light settings): 3 s (16 atoms, 160 k-points) and 4 s (32 atoms, 96 k-points) on one H100 GPU.", "r²SCAN+rVV10 relaxation, 7 runs: from 11 s (8 atoms, 270 k-points, 7 steps) to 87 s (16 atoms, 225 k-points, spin-polarised, 9 steps) on 16 vCPUs, summing to 6.7 min.", "r²SCAN+rVV10 relaxation, 3 runs (spin-polarised): from 5 s (16 atoms, 324 k-points, 4 steps) to 7 s (16 atoms, 324 k-points, 6 steps) on one H100 GPU, summing to 19 s.", "r²SCAN+rVV10 single point with band energies (16 atoms, 324 k-points, bands at 164 k-points, spin-polarised): 68 s on 16 vCPUs (AMD EPYC).", "r²SCAN+rVV10 single point with density of states (16 atoms, 54 k-points, 432-point k-mesh for the density of states, spin-polarised): 20 s on 16 vCPUs (AMD EPYC).", "r²SCAN+rVV10+SOC single point with density of states (16 atoms, 54 k-points, 432-point k-mesh for the density of states): 10 min on 16 vCPUs (AMD EPYC).", "Together these used 5.6 vCPU-hours and 26 s of an H100."]}}